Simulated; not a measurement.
{"step": "Ir(PF3)3* → Ir(PF3)2* + PF3*", "face": "IrAl(110)", "about": "Part of a network of reactions for the thermal atomic layer deposition of IrAl on itself. The slab was cut from the crystal at rev-vdW-DF2's lattice (a = 3.006 Å), and is 6.5 Å thick, with its lowest 50% of atoms held and Al and Ir outermost. In rev-vdW-DF2 it had the lowest surface energy, by only 1 to 3%, of 8 endings of 5 low-index faces that aren't polar, each in its smallest cell, at chemical potentials midway between those of the film's equilibria with its two neighbouring solids. In rev-vdW-DF2's tests of this slab with Cl, CO and an adatom, a finer k-mesh than the energies' moved an energy of adsorption by up to 0.04 eV (2.2%), a wider cell (where the site was the same) by 0.02 eV (1.0%), and more held layers by 0.08 eV (4.1%), where the percentages are of those energies' mean size.", "method": "Plane-wave PAW DFT in our DFT code. rev-vdW-DF2 made the structures and vibrations, from starts that learned potentials proposed, and r²SCAN+rVV10, optB88-vdW and RPBE are single points on those structures. optB88-vdW is close kin to rev-vdW-DF2, so their agreement shows little, and RPBE has no dispersion, so it binds large fragments too weakly. A star marks what is adsorbed. Each fragment is alone in its cell on a clean face, where a film that grows is crowded and rough. Energies are electronic, with no zero-point energy unless they say so. The slab is Al56Ir56, with its lowest 56 atoms held, in a cell of 1.79 nm² by 25 Å, with a dipole correction. Its k-mesh is 2×2 shifted for structures and 2×2 shifted for energies, which are extrapolated from a Gaussian smearing of 0.2 eV. Each energy had a search for lower electronic states. rev-vdW-DF2's also tested for a magnet, and the other methods have spin only where it found one. Wavenumbers are with the slab held still, so by the reduced mass the stretch of a bond to one of its atoms is too low, by up to about half where that atom is much the lighter. Reactants and products are each at their lowest found, and apart, from runs that aren't among those timed here. Atoms count as bonded within 1.22 times the sum of their covalent radii plus 0.1 Å, and hollows of different stacking aren't told apart.", "search": "The learned potential PET-MAD began 18 scans and 40 guesses with the bonds half made, and refined the lowest, which it also tried at 24 other places. Another learned potential climbed from 32 copies of the lowest tops. DFT tried 3 of the lowest paths, and a lower one may exist. Moves between sites and conformers are taken to be faster than the step. One calculator jumped between all these structures, which is the likely cause of any warning on its trajectory's energy.", "known_errors": ["Against 15 barriers of small molecules on Ru, Rh, Ir and NiAl, derived from measurements (three are those of functionals that match molecular beams, one of them RPBE), the mean absolute error was 0.41 eV (46% of the mean size) in rev-vdW-DF2, 0.50 (55%) in r²SCAN+rVV10, 0.35 (39%) in optB88-vdW and 0.16 (18%) in RPBE. On average rev-vdW-DF2 put the 7 from the gas 0.56 eV (77%) too low, the 5 splittings on the surface 0.29 eV (31%) too low and the 3 recombinations 0.28 eV (22%) too high. In rev-vdW-DF2, 29 differences between them of over 0.2 eV (0.87 on average) were 58% off, and 86% had the right sign. So rev-vdW-DF2 missed our pass mark (0.2 eV and 25%, with differences under 50% off and 85% right in sign). RPBE met it. Trends between faces are barely tested. No measured case had a halogen, a precursor or a large ligand, or was on Mo or a silicide.", "In all 26 whole reactions that were checked against tabulated enthalpies (of metal halides, carbonyls and RuO₄), all four methods put the way from the gaseous precursor to the film too far uphill, by a mean 1.6 to 1.9 eV a molecule (47% to 57% of the mean size). Their spread doesn't show this error, and how it's shared among the steps is unknown.", "A random 162 steps were searched again on PET-MAD alone, about three times as hard and from another seed. In rev-vdW-DF2 its top was over 0.1 eV lower (about 14% of a typical barrier) in 24, and that much higher in 11. Only 10 of the lower ones were converged saddles that lead to the products, and those were at most 0.5 eV lower.", "As a test of the program alone, VASP made r²SCAN+rVV10 single points on the same structures for 1099 steps of smaller fragments without spin. Its barriers differed from our DFT code's by a mean 0.004 eV (0.6% of their mean size), and by at most 0.03."], "outcome": "The top is a saddle that was converged on DFT's forces, with a negative curvature along its mode. DFT relaxations from its two sides gave the structures before and after it. Those could stop at 0.05 eV/Å, so either may be a shelf and no true minimum.", "reaction_energy_eV": {"rev-vdW-DF2": -0.98, "r²SCAN+rVV10": -1.08, "optB88-vdW": -0.94, "RPBE": -1.05, "range": "0.14 eV, 14% of their mean size (0.14 eV without RPBE)", "signs": "agree"}, "in_rev-vdW-DF2": {"apart": {"Ir(PF3)3*": "Ir to 2 Al and 2 Ir", "Ir(PF3)2*": "Ir to 2 Al and 2 Ir", "PF3*": "P to 1 Ir"}, "along_the_path": {"before": {"eV_against_the_top_on_the_structures_mesh": -0.74, "parting_Ir1–P11_Å": 2.24, "bonded": "Ir to 2 Al and 2 Ir"}, "top": {"eV_against_the_top_on_the_structures_mesh": 0.0, "parting_Ir1–P11_Å": 3.4, "bonded": "Ir to 2 Al and 2 Ir"}, "after": {"eV_against_the_top_on_the_structures_mesh": -0.14, "parting_Ir1–P11_Å": 4.66, "bonded": "Ir to 2 Al and 2 Ir; P to 1 Al"}}, "at_the_top": {"bonds_to_the_slab_Å": {"Ir1–Al(s)": [2.43, 2.49], "Ir1–Ir(s)": [2.86, 2.87]}, "own_bonds_Å": {"Ir1–P3": 2.2, "F2–P3": 1.58, "P3–F4": 1.58, "P3–F5": 1.58, "Ir1–P7": 2.2, "F6–P7": 1.58, "P7–F8": 1.58, "P7–F9": 1.58, "F10–P11": 1.59, "P11–F12": 1.59, "P11–F13": 1.6}, "bader_charge_e": -0.98, "bader_charges_e": {"Ir1": -0.98, "F2": -0.79, "P3": 2.43, "F4": -0.81, "F5": -0.81, "F6": -0.79, "P7": 2.44, "F8": -0.81, "F9": -0.81, "F10": -0.8, "P11": 2.33, "F12": -0.79, "F13": -0.8}, "work_function_eV": {"clean": 5.18, "with_it": 5.53}, "d_band_centre_of_the_bonded_atoms_when_clean_eV": -1.7, "largest_move_of_a_slab_atom_Å": 0.17, "wavenumbers_cm-1": "28i 16 27 32 34 39 46 51 53 55 62 73 78 101 113 186 196 211 219 249 257 319 319 339 351 360 365 443 491 504 771 783 788 798 805 816 817 822 853"}}, "notes": ["Whatever has over nine atoms other than H is in a wider cell than the rest. Each energy is taken against its own cell's clean slab."], "run_times": ["a search for a fragment's poses with the learned potential PET-MAD (125 atoms): 1,019 s on 16 vCPUs (Intel Xeon).", "a search for a step's saddles with the learned potential PET-MAD (125 atoms): 1,560 s on 16 vCPUs (Intel Xeon).", "rev-vdW-DF2 search for a saddle and its ends in our DFT code, with the learned potential PET-MAD choosing the steps, 2 runs (125 atoms): 2,095 to 2,936 s each on 16 vCPUs (AMD EPYC, Intel Xeon).", "rev-vdW-DF2 relaxation of a slab in our DFT code (112 atoms): 81 s on 16 vCPUs (AMD EPYC).", "rev-vdW-DF2 single point on a slab in our DFT code, with a search for lower electronic states, 3 runs (112 to 125 atoms): 57 to 543 s each on 16 vCPUs (AMD EPYC).", "r²SCAN+rVV10 single point on a slab in our DFT code, with a search for lower electronic states, 2 runs (112 to 125 atoms): 143 to 245 s each on 16 vCPUs (AMD EPYC).", "optB88-vdW single point on a slab in our DFT code, with a search for lower electronic states, 2 runs (112 to 125 atoms): 75 to 228 s each on 16 vCPUs (AMD EPYC, Intel Xeon).", "RPBE single point on a slab in our DFT code, with a search for lower electronic states, 2 runs (112 to 125 atoms): 50 to 84 s each on 16 vCPUs (AMD EPYC).", "searches for saddles and their ends with a learned potential, and not DFT (125 atoms): 21 s on one shared H100.", "rev-vdW-DF2 force constants of an adsorbate by finite differences in our DFT code, 3 runs (125 atoms): 798 to 1,252 s each on 16 vCPUs (AMD EPYC, Intel Xeon)."]}